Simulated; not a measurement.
{"title": "AsH₃(g) + Cl* → AsH₂* + HCl(g), at a surface Ga atom on GaAs(110)", "sort": "exchange with a surface group", "process": "epitaxy on GaAs from the vapour, or its doping, pretreatment or contamination", "equation": "AsH₃(g) + Cl* → AsH₂* + HCl(g)", "surface": "GaAs(110): unreconstructed, and the face of cleavage rather than the usual one of growth. It is clean but for the reacting site. The site is two bonded surface atoms (Ga and As), of which the first bears Cl and the second H. The step takes place at the first of those two atoms. In the equation, * marks a group on the surface.", "molecules": ["arsine"], "series": [{"series": "exchange with a surface group, as the reaction changes (crystal: GaAs; face: (110); cover of the other sites: none; other atom's group: H; at a surface Ga atom)", "what_changes": "the reaction", "here": "AsH₃(g) + Cl* → AsH₂* + HCl(g)"}, {"series": "exchange with a surface group, as the crystal changes (reaction: AsH₃(g) + Cl* → AsH₂* + HCl(g); face: (110); cover of the other sites: none; other atom's group: H)", "what_changes": "the crystal", "here": "GaAs, at a surface Ga atom"}, {"series": "exchange with a surface group, as the face changes (reaction: AsH₃(g) + Cl* → AsH₂* + HCl(g); crystal: GaAs; cover of the other sites: none; other atom's group: H; at a surface Ga atom)", "what_changes": "the face", "here": "(110)"}], "method": {"slab": "The slab has 5 atomic layers, and was built at the bulk's r²SCAN+rVV10 lattice constants. Its lowest layer is held, as is the underside's ending of H. The top's reconstruction and cover were chosen, and weren't tested against others. For this record DFT relaxed all but the 24 held atoms of the slab's 74 (Ga₃₀As₃₀H₁₃Cl), in a periodic cell of 11.98 by 11.30 Å at 90° (1.35 nm²) that is 27.5 Å high.", "dft": "Plane-wave PAW DFT in our DFT code, with a cutoff of 510 eV (around which the plane waves fade out), a 2×2 mesh of k-points shifted from Γ by 0.5 and 0.5 of a step, Gaussian smearing of 0.02 eV and a dipole correction. Each gas is one molecule in a box, at the same cutoff. Structures were converged on r²SCAN+rVV10's own forces, to 0.03 eV/Å unless a doubt says otherwise, by our optimiser, in which a learned potential only chooses the next point. Each energy is then a single point with a search for lower electronic states, magnetic ones included. The values in HSE06-D3(BJ), rev-vdW-DF2, RPBE and ωB97M-V are such single points on r²SCAN+rVV10's structures, and not those methods' own minima or saddles. RPBE has no dispersion term, so can put a state that dispersion binds, as it does a large adsorbed molecule, far too high.", "search": "Paths were searched with the potential PET-MAD (PET-MAD-S 1.6, learned from r²SCAN without spin), with D3(BJ) added. From 3 choices of reacting atoms it relaxed 99 poses with the bonds half made, tried to climb from 5 of them to saddles, and drove the bonds from 10 other starts, and found 9 paths, repeats included. A first search, which drew the gas to the group's own site, gave a higher path. This one drew it to the bare atoms beside that site. 2 of the lowest paths were then tried in DFT. The record gives one that runs downhill from the gas if there is one, and otherwise the lowest, preferring those without side reactions. A lower path, or another reaction altogether, may exist. Any barrier between the gas and the path's start wasn't searched for in DFT.", "zero_point_terms": "They are harmonic, from the vibrations of 13 atoms at and around the reacting bonds, with all the others held. Each is for r²SCAN+rVV10's own states, and needn't suit a method whose value is between others.", "warnings": "The optimiser's points go through the program's interface for dynamics, which can warn of a trajectory's energy whenever the search jumps to an unrelated structure. A real change of electronic state at a given structure shows against its single point, and is then listed as a doubt."}, "known_errors": ["This sort of step hasn't been checked against measurements. Where 17 of our saddles' energies from the gas were set against experiments, mostly for small molecules on silicon and metals, r²SCAN+rVV10 was off by 0.38 eV on average (70% of their mean size), and too low in 16. On the same structures the error was 0.30 eV (55%) in rev-vdW-DF2, 0.28 eV (51%) in RPBE.", "In 94 random steps of this kind, a second search with two to four times the tries found a path more than 0.1 eV lower, or one with no barrier, in 6, where barriers averaged 1.0 eV. Six slower ones hadn't ended, and neither search can find a mechanism that wasn't among its routes.", "On our structures, mostly of non-metals, VASP's single points repeated 133 of r²SCAN+rVV10's barriers to 0.008 eV on average (1% of their mean size), and 159 reaction energies to 0.012 eV (1%). A finer k-mesh moved such values by under 0.01 eV on average (under 1%), and by 0.17 eV at most.", "Energies are electronic ones, extrapolated to no smearing, with no zero-point, thermal or entropy terms and no spin–orbit coupling. They hold for this slab and coverage, and the slab's size wasn't varied for this case."], "doubts": ["Some of these results are doubtful; see the notes after them."], "reacting_bonds": {"site_and_mechanism": "the molecule's H atom bonds to the surface group's Cl atom, and the rest of the molecule stays on the surface", "bonds_to_form": ["H76–Cl74"], "bonds_to_break": ["As75–H76"], "pairs_that_the_search_drew_together": ["As75–Ga4"], "bonds_free_to_break_or_stay": ["Ga5–Cl74"]}, "outcome": "No saddle was found. The atoms were dragged into the product's bonding, and fell out of it when they were let go. So as far as it was followed, the step needs only the rise to the products apart. The rest of the way to the gas wasn't calculated.", "values": [{"quantity": "rise with no saddle", "definition": "The energy of the products apart less that of the path's start. r²SCAN+rVV10 found no saddle on the way. The other methods didn't test for one.", "eV": {"r²SCAN+rVV10": 1.45, "HSE06-D3(BJ)": 1.49, "rev-vdW-DF2": 1.2, "RPBE": 0.75, "ωB97M-V": 1.46}, "agreement": "The slab's 4 methods with dispersion span 0.29 eV, or 20% of r²SCAN+rVV10's value.", "zero_point_term_to_add_eV": {"r²SCAN+rVV10": -0.09}}, {"quantity": "adsorption energy", "definition": "The energy of the path's start less that of the reactants apart. It's negative where the gas binds, before it reacts. Only places near the reacting sites were searched.", "eV": {"r²SCAN+rVV10": -0.88, "HSE06-D3(BJ)": -1.07, "rev-vdW-DF2": -0.68, "RPBE": -0.17, "ωB97M-V": -0.9}, "agreement": "The slab's 4 methods with dispersion agree on the sign, and span 0.39 eV, or 44% of r²SCAN+rVV10's value. RPBE, without dispersion, has the same sign as r²SCAN+rVV10.", "zero_point_term_to_add_eV": {"r²SCAN+rVV10": 0.07}}, {"quantity": "reaction energy", "definition": "The energy of the products apart less that of the reactants apart. It's negative where the step releases energy. The surface after was relaxed from this path's end, and may not be in its lowest form.", "eV": {"r²SCAN+rVV10": 0.57, "HSE06-D3(BJ)": 0.42, "rev-vdW-DF2": 0.52, "RPBE": 0.58, "ωB97M-V": 0.57}, "agreement": "The slab's 4 methods with dispersion agree on the sign, and span 0.15 eV, or 26% of r²SCAN+rVV10's value. RPBE, without dispersion, has the same sign as r²SCAN+rVV10.", "zero_point_term_to_add_eV": {"r²SCAN+rVV10": -0.02}}], "notes": ["A separate search over sites and conformers found no product of this equation alone that lies more than 0.05 eV below this path's."], "states": {"about": "All of these are r²SCAN+rVV10's, unless a key names another method. An atom's number is its place in the cell, and a bonded neighbour is any atom within about 1.3 times the sum of the covalent radii, which at a saddle can be a mere contact. Energies count from the surface before the step, with any arriving gas far away. Stiff vibrations are the harmonic ones above 1300 cm⁻¹, of the atoms around the reacting bonds alone. A slab's gap and edges are those of the whole thin slab at its k-points, surface states and underside included, so they aren't the material's own. Those points omit Γ, so they can overstate even the slab's gap, and serve only to compare states. Where a molecule has no bound empty level, its LUMO is a state of its box. The dipole is the whole cell's, and is positive where its positive end is on top.", "in_order": [{"state": "the surface before the step", "is": "a minimum", "lengths_Å": {"Ga5–Cl74": 2.19}, "stiff_vibrations_per_cm": [2195], "bonded_neighbours_Å": {"Ga4": "As1 2.37, As16 2.39, As2 2.43", "Ga5": "Cl74 2.19, As3 2.43, As17 2.45, As2 2.53", "Cl74": "Ga5 2.19"}, "bader_charges_e": {"Ga4": 0.7, "Ga5": 0.99, "Cl74": -0.63}, "gap_eV": {"r²SCAN+rVV10": 1.8, "HSE06-D3(BJ)": 2.19}, "band_edges_from_the_vacuum_eV": {"r²SCAN+rVV10": {"highest_filled": -5.71, "lowest_empty": -3.91}, "HSE06-D3(BJ)": {"highest_filled": -5.9, "lowest_empty": -3.71}}, "dipole_e_Å": -0.3}, {"state": "the arriving gas", "is": "a molecule of AsH₃", "lengths_Å": {"As75–H76": 1.52}, "stiff_vibrations_per_cm": [2189, 2204, 2204], "bonded_neighbours_Å": {"As75": "H78 1.52, H77 1.52, H76 1.52", "H76": "As75 1.52"}, "bader_charges_e": {"As75": 0.75, "H76": -0.25}, "homo_lumo_gap_eV": {"r²SCAN+rVV10": 6.79, "HSE06-D3(BJ)": 6.85}}, {"state": "the path's start", "is": "a minimum", "energy_eV": -0.88, "lengths_Å": {"H76–Cl74": 3.26, "As75–H76": 1.5, "As75–Ga4": 2.58, "Ga5–Cl74": 2.22}, "stiff_vibrations_per_cm": [2184, 2225, 2265, 2273], "bonded_neighbours_Å": {"Ga4": "As1 2.41, As16 2.42, As2 2.46, As75 2.58", "Ga5": "Cl74 2.22, As3 2.43, As17 2.45, As2 2.50", "Cl74": "Ga5 2.22", "As75": "H76 1.50, H77 1.50, H78 1.50, Ga4 2.58", "H76": "As75 1.50"}, "bader_charges_e": {"Ga4": 0.74, "Ga5": 0.97, "Cl74": -0.65, "As75": 0.73, "H76": -0.16, "sum over the atoms from the gas": 0.18}, "gap_eV": {"r²SCAN+rVV10": 1.85, "HSE06-D3(BJ)": 2.25}, "dipole_e_Å": 0.11}, {"state": "the path's end", "is": "no minimum, but the point to which the atoms were dragged", "energy_eV": 0.44, "lengths_Å": {"H76–Cl74": 1.28, "As75–H76": 3.17, "As75–Ga4": 2.45, "Ga5–Cl74": 5.15}}, {"state": "the surface after the step", "is": "a minimum", "lengths_Å": {"As75–Ga4": 2.44}, "stiff_vibrations_per_cm": [2145, 2171, 2184], "bonded_neighbours_Å": {"Ga4": "As75 2.44, As1 2.45, As16 2.47, As2 2.55", "Ga5": "As3 2.38, As17 2.39, As2 2.43", "As75": "H78 1.52, H77 1.52, Ga4 2.44"}, "bader_charges_e": {"Ga4": 0.71, "Ga5": 0.69, "As75": 0.27}, "gap_eV": {"r²SCAN+rVV10": 1.79, "HSE06-D3(BJ)": 2.18}, "band_edges_from_the_vacuum_eV": {"r²SCAN+rVV10": {"highest_filled": -5.51, "lowest_empty": -3.72}, "HSE06-D3(BJ)": {"highest_filled": -5.7, "lowest_empty": -3.52}}, "dipole_e_Å": -0.15}, {"state": "the leaving gas", "is": "a molecule of HCl", "lengths_Å": {"H76–Cl74": 1.28}, "stiff_vibrations_per_cm": [2971], "bonded_neighbours_Å": {"Cl74": "H76 1.28", "H76": "Cl74 1.28"}, "bader_charges_e": {"Cl74": -0.29, "H76": 0.29}, "homo_lumo_gap_eV": {"r²SCAN+rVV10": 7.77, "HSE06-D3(BJ)": 8.29}}]}, "structures": {"about": "Positions in Å of the reacting groups and the atoms that hold them, with the vacuum along +z. The slab is periodic in its plane, so two bonded atoms may be printed a cell apart. The minima and saddles are r²SCAN+rVV10's.", "the path's start": "As1 -0.03 1.11 15.50; As2 4.01 1.39 15.08; As3 7.99 1.12 15.53; Ga4 1.85 2.56 15.05; Ga5 6.15 2.67 15.24; As16 2.00 4.18 13.25; As17 6.00 4.14 13.29; Cl74 5.79 3.86 17.08; As75 2.06 3.87 17.26; H76 2.82 5.15 17.37; H77 2.69 3.08 18.37; H78 0.77 4.24 17.93", "the surface after the step": "As1 0.00 1.13 15.52; As2 3.96 1.41 15.11; As3 8.02 1.12 15.51; Ga4 1.82 2.77 15.39; Ga5 6.16 2.41 14.81; As16 1.99 4.12 13.32; As17 5.99 4.20 13.23; As75 2.33 3.92 17.48; H77 1.59 2.82 18.24; H78 1.07 4.77 17.41"}, "notes_on_the_results": {"doubts": ["Another proposed path, which might be lower, came to nothing in DFT. It reacted in another way first."]}, "run_times": ["relaxations with the learned potential PET-MAD and D3(BJ) (74 atoms): 25 s on 8 vCPUs (AMD EPYC).", "search for the step's paths with the learned potential PET-MAD and D3(BJ), 2 runs (78 atoms): 960 to 1,025 s each on 16 vCPUs (AMD EPYC, Intel Xeon).", "r²SCAN+rVV10 relaxation in our DFT code, with the learned potential PET-MAD choosing the steps, 17 runs (74 to 78 atoms): 49 to 375 s each on 16 vCPUs (AMD EPYC, Intel Xeon).", "r²SCAN+rVV10 single point in our DFT code, with a search for lower electronic states, 22 runs (74 to 78 atoms): 119 to 562 s each on 16 vCPUs (AMD EPYC, Intel Xeon, Intel Xeon Platinum 8124M).", "r²SCAN+rVV10 relaxation of a molecule in our DFT code, with the learned potential PET-MAD choosing the steps, 3 runs (2 to 4 atoms): 14 to 218 s each on 8 vCPUs (AMD EPYC, Intel Xeon).", "r²SCAN+rVV10 single point of a molecule in our DFT code, with a search for lower electronic states, 3 runs (2 to 4 atoms): 15 to 47 s each on 8 vCPUs (AMD EPYC, Intel Xeon).", "r²SCAN+rVV10 search for saddles and their ends in our DFT code, with the learned potential PET-MAD choosing the steps, 2 runs (78 atoms): 1,090 to 2,969 s each on 16 vCPUs (AMD EPYC).", "rev-vdW-DF2 single point of a molecule in our DFT code, with a search for lower electronic states, 3 runs (2 to 4 atoms): 11 to 26 s each on 8 vCPUs (AMD EPYC, Intel Xeon).", "RPBE single point of a molecule in our DFT code, with a search for lower electronic states, 3 runs (2 to 4 atoms): 7 to 16 s each on 8 vCPUs (AMD EPYC, Intel Xeon).", "HSE06-D3(BJ) single point of a molecule in our DFT code, with a search for lower electronic states, 3 runs (2 to 4 atoms): 12 to 25 s each on 8 vCPUs (AMD EPYC, AMD EPYC 9755, Intel Xeon).", "ωB97M-V single point of a molecule in our DFT code, with a search for lower electronic states, 3 runs (2 to 4 atoms): 36 to 67 s each on 8 vCPUs (AMD EPYC, AMD EPYC 9755, Intel Xeon).", "rev-vdW-DF2 single point in our DFT code, with a search for lower electronic states, 2 runs (74 atoms): 85 to 109 s each on 16 vCPUs (AMD EPYC, Intel Xeon).", "RPBE single point in our DFT code, with a search for lower electronic states, 2 runs (74 atoms): 59 to 97 s each on 16 vCPUs (AMD EPYC).", "HSE06-D3(BJ) single point in our DFT code, with a search for lower electronic states, 2 runs (74 atoms): 21 to 25 s each on one H100.", "ωB97M-V single point in our DFT code, with a search for lower electronic states, 2 runs (74 atoms): 55 to 59 s each on one H100.", "rev-vdW-DF2 single points on 4 structures in our DFT code, with a search for lower electronic states (78 atoms): 388 s on 16 vCPUs (Intel Xeon).", "RPBE single points on 4 structures in our DFT code, with a search for lower electronic states (78 atoms): 514 s on 16 vCPUs (Intel Xeon).", "HSE06-D3(BJ) single points on 4 structures in our DFT code, with a search for lower electronic states (78 atoms): 3,430 s on 16 vCPUs (AMD EPYC).", "ωB97M-V single points on 4 structures in our DFT code, with a search for lower electronic states (78 atoms): 10,204 s on 16 vCPUs (Intel Xeon).", "r²SCAN+rVV10 force constants by finite differences in our DFT code, 8 runs (74 to 78 atoms): 721 to 2,644 s each on 16 vCPUs (AMD EPYC, Intel Xeon, Intel Xeon 6975P-C).", "r²SCAN+rVV10 force constants by finite differences in our DFT code, 3 runs (2 to 4 atoms): 34 to 46 s each on 8 vCPUs (AMD EPYC, Intel Xeon).", "rev-vdW-DF2 single points on 2 structures in our DFT code, with a search for lower electronic states (78 atoms): 124 s on 16 vCPUs (AMD EPYC).", "RPBE single points on 2 structures in our DFT code, with a search for lower electronic states (78 atoms): 331 s on 16 vCPUs (Intel Xeon).", "HSE06-D3(BJ) single points on 2 structures in our DFT code, with a search for lower electronic states (78 atoms): 53 s on one H100.", "ωB97M-V single points on 2 structures in our DFT code, with a search for lower electronic states (78 atoms): 131 s on one H100.", "search for the lowest product with the learned potential PET-MAD and D3(BJ) (78 atoms): 224 s on 16 vCPUs (AMD EPYC)."]}